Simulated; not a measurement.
{"formula": "BaSr2Zn2", "space_group": "C2/m", "property": "electric field gradients and quadrupole couplings", "method": {"name": "r²SCAN", "program": "dft", "known_error": "These runs use the DFT code's usual PAW data, as the ground state did."}, "notes": ["The gradients are for atoms at rest. Vzz is the tensor's principal value of largest size. A coupling is the size of eQVzz/h, for the isotope's tabulated quadrupole moment Q (Stone, IAEA, INDC(NDS)-0833, 2021).", "The gradients are those of the magnetic state, whose order, uneven filling of the orbitals or slight distortion can give a site a gradient or an asymmetry that the structure's symmetry forbids. Where it makes a site's atoms differ, the largest is given. An NQR line leaves out the hyperfine field of that order, which would split it.", "The remaining notes are on the crystal's structure and ground state.", "r²SCAN can give a metal moments that are too large, or that the real one lacks, and can choose the wrong order."], "caution": "Some of these results are doubtful; see the notes after them.", "structure": {"cell": {"a": 13.927, "b": 4.508, "c": 6.264, "beta": 100.26}, "sites": [["Ba", "2a", 0, 0, 0], ["Sr", "4i", 0.3525, 0, 0.4295], ["Zn", "4i", 0.2638, 0, 0.9149]], "relaxed_in": "r²SCAN", "starting_structure": "a calculated one from the Alexandria database"}, "values": {"sites": {"Ba": {"Vzz_1e21_V_per_m2": -10.0, "asymmetry": 0.11, "isotope": "137Ba", "quadrupole_coupling_size_MHz": 57.2, "highest_NQR_line_MHz": 28.6}, "Sr": {"Vzz_1e21_V_per_m2": -2.91, "asymmetry": 0.94, "isotope": "87Sr", "quadrupole_coupling_size_MHz": 21.4, "highest_NQR_line_MHz": 3.3}, "Zn": {"Vzz_1e21_V_per_m2": -3.06, "asymmetry": 0.57, "Vzz_axis": "along b", "isotope": "67Zn", "quadrupole_coupling_size_MHz": 9.03, "highest_NQR_line_MHz": 2.57}}}, "ground_state": {"method": "r²SCAN", "program": "dft", "energy_above_hull_meV_per_atom": null, "magnetic_order": "ferromagnetic", "kind_of_order_is_decided_in_this_method": false}, "notes_on_the_results": {"notes": ["At Ba and Sr, a coarser mesh of k-points may change the gradient by up to a quarter, or by 0.04 × 10²¹ V/m² where it is small.", "Where the asymmetry is near 1, Vzz's sign and axis say little.", "The remaining notes are on the crystal's structure and ground state.", "The magnetic order is undecided, since no order with opposed spins was tried.", "We don't give the energy above the hull, which is in doubt."]}, "run_times": {"this_property": ["r²SCAN single point with electric field gradients (5 atoms, 2,376 k-points, spin-polarised): 2.7 min on 16 vCPUs (Intel Xeon).", "r²SCAN single point with electric field gradients on a coarser k-mesh as a check (5 atoms, 1,080 k-points, spin-polarised): 1.9 min on 16 vCPUs (Intel Xeon).", "Together these used 73 vCPU-minutes."]}}